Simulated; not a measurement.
{"formula": "MgCd2ZnSe4", "space_group": "I-4", "property": "point defect", "of": {"defect": "Al on Mg's site"}, "method": {"name": "r²SCAN+rVV10 supercell at one k-point, searched from several starting structures in PBEsol, corrected for its size, and set against HSE06's band edges", "program": "VASP 6.6.1, with our DFT code for the band edges and the permittivity, and pydefect 0.10.1 for the correction", "known_error": "Twenty donors' levels were 0.15 eV from measured ones on average, but the seven deeper than 0.1 eV were 0.4 off and the worst 1.4; formation energies were 0.5 eV off for Schottky and Frenkel pairs, nearly all in halides, and a like calculation of neutral oxygen vacancies was 0.8 eV off."}, "notes": ["Charges from +1 to −1 were calculated, in a supercell of 48 atoms whose images lie 11.1 Å apart. There, at one mean-value k-point, away from Γ, VASP relaxed nine defect structures with PBEsol, and then, with r²SCAN+rVV10, the best at each charge that the defect held. A relaxation stops, often at its first step in the second functional, once it is predicted to gain under 4 meV more in the first or 8 meV in the second, and that gain is counted. One that runs out of steps may have up to 50 meV left. The size correction (after Kumagai and Oba) uses a static permittivity of 8.8.", "Only the nearest neighbours are listed, so longer bonds may be left out.", "The remaining notes are on the crystal's structure and ground state.", "The gap in r²SCAN+rVV10 is typically 20 to 30% too narrow, by our tests."], "caution": "Some of these results are doubtful; see the notes after them.", "values": {"host_band_gap_eV": 2.23, "stable_charges": [1, 0], "transition_levels": [{"charges": "+1/0", "above_valence_band_eV": 2.2, "below_conduction_band_eV": 0.03, "kind": "shallow donor"}], "formation_energy_with_fermi_level_at_valence_band_top_eV": {"+1": -1.66, "0": 0.55}, "formation_energy_with_fermi_level_in_mid_gap_eV": -0.54, "growth_for_these_energies": {"favours_the_defect": "most", "chemical_potentials_from_elements_at_0_K_eV": {"Al": -0.44, "Mg": -1.49}, "in_equilibrium_with": ["the phases into which the crystal would decompose, in its place", "elemental Cd", "solid CdSe from the Materials Project", "solid ZnSe from the Materials Project", "solid CdAl₂Se₄ from the Materials Project"]}}, "structure": {"cell": {"a": 5.946, "c": 11.843}, "sites": [["Mg", "2a", 0, 0, 0], ["Cd", "2b", 0, 0, 0.5], ["Cd", "2c", 0, 0.5, 0.25], ["Zn", "2d", 0, 0.5, 0.75], ["Se", "8g", 0.2299, 0.2579, 0.8716]], "relaxed_in": "r²SCAN+rVV10", "starting_structure": "a calculated one from the Open Quantum Materials Database"}, "ground_state": {"method": "r²SCAN+rVV10", "program": "our DFT code", "energy_above_hull_meV_per_atom": 12, "magnetic_order": "none"}, "notes_on_the_results": {"notes": ["Aligned by the mean electrostatic potential, HSE06's valence-band top lies 0.30 eV below r²SCAN+rVV10's, and its conduction-band bottom 0.21 eV above r²SCAN+rVV10's, whose gap is 1.72 eV with the supercell's settings. Unless it is said below, a deep level stays put while those edges move, so its depth changes by that edge's shift.", "The level (+1/0) is shallow: no deeper state of its electron was found by a search that began in PBEsol, and a hydrogen-like model with a calculated band mass of 0.15 free-electron masses binds it by roughly 0.027 eV.", "At a charge of +1, it has 4 Se at 2.42 Å, where Mg had 4 Se at 2.56 Å.", "These energies put the crystal 12 meV per atom above its competing phases of other formulas, which is within the functional's error, so it is taken as level with them, which narrows the chemical potentials' range or fixes them.", "At a charge of −1 the extra electrons spread widely from each of the search's usual starting structures that settled in PBEsol, whose conduction band lies too low. So four distorted starting structures were relaxed again at a k-point where that band lies 0.73 eV higher. The lowest structure that kept those electrons localised was relaxed in r²SCAN+rVV10 at the usual k-point, and kept them there too.", "With the Fermi level at the valence-band top, the formation energy is 4.23 eV at a charge of −1. By these runs that charge is never stable, and in a larger cell the defect may not keep it.", "With the Fermi level less than 1.66 eV above the valence-band top its energy is below zero, so it would form until it had pushed the Fermi level back."]}, "run_times": {"this_property": ["Our DFT code, r²SCAN single point, 2 runs (8 atoms): 6 s (4×4×4 k-mesh) and 14 s (200 k-points) on 4 vCPUs.", "Our DFT code, r²SCAN single point with band energies, 3 runs (8 atoms): from 11 s (4×4×4 k-mesh, bands at 62 k-points) to 14 s (5×5×5 k-mesh, bands at 4 k-points) on 4 vCPUs, summing to 39 s.", "Our DFT code, HSE06 single point (8 atoms, 4×4×4 k-mesh): 39 s on 16 vCPUs (AMD EPYC).", "Our DFT code, r²SCAN DFPT Γ-point phonons, permittivity and Born charges with their ground state (8 atoms, 75 k-points, further k-points of its own for the field's response): 43 s on 16 vCPUs (AMD EPYC).", "pydefect, finite-size charge corrections, 9 runs: 2 to 3 s each on 4 vCPUs (AMD EPYC), summing to 19 s.", "Its runs, timed or not, include those on the perfect crystal, and any on an element, but not those behind its hull of competing phases."]}}